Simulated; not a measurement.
{"formula": "LiBaNpF8", "space_group": "I-4", "property": "magnetic ground state among collinear orders", "method": {"name": "r²SCAN", "program": "dft", "known_error": "On compounds of Ce, Yb and the actinides in our tests, it told rightly whether a magnet has a net moment or is an antiferromagnet in 29 of 41, and gave moments to 30 of 43 that have no magnetic order."}, "notes": ["The moments are spins alone, and a site's is that within a sphere whose radius is about 0.4 of its atom's shortest bond.", "The values with spin–orbit coupling rest on a further run, with no atom moved and the spins started along c. All the others leave it out. A small change in an actinide's spin doesn't show that the coupling matters little.", "A partly filled 5f shell has several states in r²SCAN, and a calculation can end in one that is up to 0.1 eV per atom above the lowest, with another gap and another ranking of the magnetic orders.", "The moments on neptunium are the spins alone, without the orbital moment, which opposes the spin and is usually as large or larger. The real moments on neptunium, and their order, may be quite different, or they may vanish.", "r²SCAN puts the filled 5f levels of neptunium too high and the empty ones too low, so the real gap may be much wider than r²SCAN's, as it was by 1.5 to 2 eV in our tests of three dioxides.", "The ground state's two gaps alone don't show whether spin–orbit coupling has inverted the bands.", "With spin–orbit coupling a gap in r²SCAN is usually too narrow, unless the bands are inverted, so it needn't be nearer the real one than the gap without."], "caution": "Some of these results are doubtful; see the notes after them.", "values": {"magnetic_order": "ferromagnetic", "kind_of_order_is_decided_in_this_method": false, "net_moment_μB_per_formula_unit": 2.0, "magnetisation_T": 0.13, "site_moments_μB": {"Np": 1.8}, "with_spin_orbit": {"sizes_of_spin_moments_μB": {"Np": 1.63}, "net_spin_moment_μB_per_formula_unit": 1.82}, "without_it_on_the_same_k_points": {"sizes_of_spin_moments_μB": {"Np": 1.8}, "net_spin_moment_μB_per_formula_unit": 2.0}, "list_of_orders": [{"order": "spins opposed in all of the Np–Np pairs at 5.25 Å and half at 7.29 Å", "energy_meV_per_magnetic_atom": 0.0}, {"order": "parallel spins", "energy_meV_per_magnetic_atom": 0}, {"order": "spins opposed in half of the Np–Np pairs at 5.25 Å and half at 7.29 Å", "energy_meV_per_magnetic_atom": 0.0}, {"order": "spins opposed in none of the Np–Np pairs at 5.25 Å and all at 7.29 Å", "energy_meV_per_magnetic_atom": 0.1}]}, "structure": {"cell": {"a": 5.251, "c": 12.539}, "sites": [["Li", "2a", 0, 0, 0], ["Ba", "2c", 0, 0.5, 0.25], ["Np", "2b", 0, 0, 0.5], ["F", "8g", 0.1494, 0.2117, 0.6366], ["F", "8g", 0.1794, 0.7211, 0.0608]], "relaxed_in": "r²SCAN", "starting_structure": "a calculated one, made by putting other elements into a structure from the Materials Project or the Crystallography Open Database and relaxing it with the learned potential PET-OMat"}, "ground_state": {"method": "r²SCAN", "program": "dft", "energy_above_hull_meV_per_atom": 35}, "notes_on_the_results": {"notes": ["By their coarse meshes of k-points, the list's energies can be several meV off.", "The lowest orders that were compared lie within 1 meV per magnetic atom of each other, so in this method the crystal would order only below about 10 K, if at all, unless other pairs of spins couple more strongly.", "The magnetic order is undecided, since the lowest states are too close to rank with confidence. One of them has opposed spins and no net moment, and the values are for another.", "This is the lowest state found from five collinear starts. The list's distances and energies, per Np, are from rougher runs with fewer k-points, on the structure relaxed from parallel spins. With the full k-points, and relaxed only where that promised a gain, the best other state lies within 0.1 meV per Np of it. The list leaves out the state without moments, which lies at +1750."]}}